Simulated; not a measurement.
{"guest": "Br", "face": "TiN(100)", "about": "Br in place of N, from the face inwards. That bears on whether it gathers at the face of a growing film of TiN, or is buried in it.", "method": "Plane-wave PAW DFT in VASP 6.6.1, with its usual datasets at 450 eV. rev-vdW-DF2 made the structures, from the proposals of the learned potential PET-MAD. RPBE, BEEF-vdW and r²SCAN+rVV10 are single points on those, with all lengths scaled to each one's own lattice. The face is an ideal one, in a small cell with no other defect, and energies are electronic unless they say otherwise. The slab is Ti48N48, 10.6 Å thick with its lowest 32 atoms held, in a cell of 0.72 nm² by 24.1 Å. Its k-mesh is 3×3 for structures and 4×4 shifted for energies, which are extrapolated from a Gaussian smearing of 0.2 eV, and have a dipole correction. The slab's runs have no spin, and each state was tested for a magnet from one start in rev-vdW-DF2. Against rev-vdW-DF2's, lengths are +1.1% in RPBE, +0.6% in BEEF-vdW, +0.0% in r²SCAN+rVV10. The guest is counted from HBr less ½ H2, in the gas, and the atom that it replaces from NH3 less 3/2 H2, in the gas, which needn't be in equilibrium with this compound.", "search": "One N atom was replaced in each of 3 of its planes. At each site, PET-MAD relaxed 32 starts up to 1.5 Å off the site, and DFT the lowest one or two that stayed within 2.4 Å of it and left the other atoms on theirs. Any structure in which whole planes of the film had slid was set aside, even if lower, since these values are for the unfaulted film. The guest may be lower between the atoms, on top of the face, or where a neighbour has filled the site, none of which is sought here, and nor is any barrier.", "known_errors": ["Our check against measurements, mostly quoted ones, had only lone atoms in pure metals, with no halogen and only two on a lattice site. It added the interstitials' zero-point energies. For the deepest H's energy against the enthalpy of solution in the bulk, in 14 cases (H), rev-vdW-DF2 was off by a mean 0.11 eV (24% of their mean size), and by 21% in the changes between them, which met our mark. The first figure is 42% in RPBE, 52% in BEEF-vdW and 23% in r²SCAN+rVV10. For the face's state against the deepest, beside the enthalpy of segregation, in 15 cases (C, S, Si and H), rev-vdW-DF2 was off by a mean 0.29 eV (23% of their mean size), and by 56% in the changes between them, which missed our mark. The first figure is 25% in RPBE, 25% in BEEF-vdW and 30% in r²SCAN+rVV10. Those on a lattice site were off by 0.70 eV (50%) and 0.75 eV (79%), against measurements that we had marked beforehand as weak.", "In random samples, the differences between a case's states and tops moved by a mean 0.01 eV (1% of their mean size) and at most 0.10 eV, in 174 cases, with two more k-points each way in rev-vdW-DF2. Lone atoms' formation energies then moved by a mean 0.01 eV (1% of their mean size) and at most 0.14 eV, in 171 cases. The Bader charges' grid wasn't tested.", "Our DFT code, a second code with its own datasets, differed on the energies between states and tops by a mean 0.02 eV (1% of their mean size) and at most 0.14 eV, in 122 cases, and in r²SCAN+rVV10 by a mean 0.02 eV (1% of their mean size) and at most 0.15 eV, in 122 cases. It didn't repeat the formation energies.", "On lattice sites, a larger slab moved those differences in rev-vdW-DF2 by a mean 0.11 eV (13% of their mean size) and at most 0.53 eV, in 18 cases, and the formation energies by a mean 0.09 eV (5% of their mean size) and at most 0.59 eV, in 20 cases.", "Between the atoms, a larger slab moved those differences in rev-vdW-DF2 by a mean 0.08 eV (4% of their mean size) and at most 0.37 eV, in 9 cases, and the formation energies by a mean 0.05 eV (4% of their mean size) and at most 0.20 eV, in 9 cases.", "With three times the starts, on the same potential, 1 of 119 states and 1 of 15 tops were new or over 0.05 eV lower."], "sites": [{"site_under_the_outermost_atoms_Å": 0.0, "the_guest_lies": "beside or over the vacancy, rather than in it", "formation_energy_eV": {"rev-vdW-DF2": -0.43, "RPBE": -0.54, "BEEF-vdW": -0.5, "r²SCAN+rVV10": -0.44, "range": "0.11 eV, 23% of their mean size", "signs": "agree"}, "energy_over_that_at_4.3_Å_eV": {"rev-vdW-DF2": -6.9, "RPBE": -6.88, "BEEF-vdW": -6.87, "r²SCAN+rVV10": -7.2, "range": "0.33 eV, 5% of their mean size", "signs": "agree"}, "in_rev-vdW-DF2": {"move_off_the_site_Å": 1.69, "height_over_the_clean_face's_outermost_atoms_Å": 1.69, "nearest_neighbours_Å": {"Ti": [2.88, 2.88, 2.88, 2.88], "N": [3.42, 3.42, 3.42, 3.42]}, "bader_charge_e": -0.7, "largest_move_of_a_film_atom_Å": 0.13, "it_and_its_neighbours_Å": "Br 0.00 0.00 1.69; Ti 0.00 2.23 -0.13; Ti -2.23 0.00 -0.13; Ti 2.23 0.00 -0.13; Ti 0.00 -2.24 -0.13; N -2.11 2.11 0.01; N 2.11 2.11 0.01; N -2.11 -2.11 0.01; N 2.11 -2.11 0.01"}}, {"site_under_the_outermost_atoms_Å": 2.1, "the_guest_lies": "in the site", "formation_energy_eV": {"rev-vdW-DF2": 6.84, "RPBE": 6.85, "BEEF-vdW": 6.83, "r²SCAN+rVV10": 7.23, "range": "0.40 eV, 6% of their mean size", "signs": "agree"}, "energy_over_that_at_4.3_Å_eV": {"signs": "agree"}, "in_rev-vdW-DF2": {"move_off_the_site_Å": 0.26, "height_over_the_clean_face's_outermost_atoms_Å": -1.88, "nearest_neighbours_Å": {"Ti": [2.37, 2.37, 2.37, 2.37, 2.4, 2.59]}, "bader_charge_e": -0.72, "largest_move_of_a_film_atom_Å": 0.7, "it_and_its_neighbours_Å": "Br 0.00 0.00 -1.88; Ti 0.00 2.35 -2.17; Ti 2.35 0.00 -2.17; Ti -2.35 0.00 -2.17; Ti 0.00 -2.35 -2.17; Ti 0.00 0.00 0.53; Ti 0.00 0.00 -4.47"}}, {"site_under_the_outermost_atoms_Å": 4.3, "the_guest_lies": "in the site", "formation_energy_eV": {"rev-vdW-DF2": 6.47, "RPBE": 6.35, "BEEF-vdW": 6.36, "r²SCAN+rVV10": 6.76, "range": "0.41 eV, 6% of their mean size", "signs": "agree"}, "in_rev-vdW-DF2": {"move_off_the_site_Å": 0.15, "height_over_the_clean_face's_outermost_atoms_Å": -4.15, "nearest_neighbours_Å": {"Ti": [2.37, 2.37, 2.37, 2.37, 2.41, 2.44]}, "bader_charge_e": -0.7, "largest_move_of_a_film_atom_Å": 0.47, "it_and_its_neighbours_Å": "Br 0.00 0.00 -4.15; Ti 0.00 -2.37 -4.22; Ti 2.37 0.00 -4.22; Ti -2.37 0.00 -4.22; Ti 0.00 2.37 -4.22; Ti 0.00 0.00 -1.74; Ti 0.00 0.00 -6.59"}}], "doubts": ["Some of these results are doubtful; see the notes after them."], "notes_on_the_results": {"doubts": ["The state at 2.1 Å may be a magnet, as its test with spin gave no usable energy."]}, "run_times": ["rev-vdW-DF2 single points on a crystal at several volumes in VASP (2 atoms): 486 s on 16 vCPUs (AMD EPYC).", "RPBE single points on a crystal at several volumes in VASP (2 atoms): 38 s on 16 vCPUs (AMD EPYC).", "BEEF-vdW single points on a crystal at several volumes in VASP (2 atoms): 399 s on 16 vCPUs (AMD EPYC).", "r²SCAN+rVV10 single points on a crystal at several volumes in VASP (2 atoms): 128 s on 16 vCPUs (AMD EPYC).", "a search with the learned potential PET-MAD, 4 runs (96 atoms): 48 to 96 s each on 16 vCPUs (AMD EPYC, Intel Xeon).", "rev-vdW-DF2 relaxation of a slab in VASP, with the learned potential PET-MAD choosing the steps, 5 runs (96 atoms): 2,217 to 4,215 s each on 16 vCPUs (AMD EPYC, Intel Xeon).", "rev-vdW-DF2 single point on a slab in VASP, with Bader's charges by critic2, 4 runs (96 atoms): 1,274 to 1,795 s each on 16 vCPUs (AMD EPYC, Intel Xeon).", "RPBE, BEEF-vdW and r²SCAN+rVV10 single points on a slab in VASP, 4 runs (96 atoms): 3,404 to 7,522 s each on 16 vCPUs (AMD EPYC, Intel Xeon).", "rev-vdW-DF2 test for spin in VASP, 3 runs (96 atoms): 15,548 to 22,379 s each on 16 vCPUs (AMD EPYC).", "rev-vdW-DF2 test for spin in VASP (96 atoms): 6,227 s on 32 vCPUs (AMD EPYC).", "rev-vdW-DF2 relaxation of a molecule, and its single points in four functionals, in VASP, 3 runs (2 to 4 atoms): 132 to 197 s each on 16 vCPUs (AMD EPYC, Intel Xeon)."]}